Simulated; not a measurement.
{"formula": "Sc4Ni3Zn", "space_group": "P4/mmm", "property": "surface energy and work function", "of": {"face": "(1 0 0)", "terminations": ["Sc2Ni2, with Sc2NiZn at 2.25 Å beneath it as cut", "Sc2NiZn, with Sc2Ni2 at 2.25 Å beneath it as cut"]}, "method": {"name": "r²SCAN on a slab", "program": "dft", "known_error": "In our r²SCAN tests, work functions were 0.2 eV too low on average and up to 0.7 (37 faces of 16 crystals), and five elements' mean surface energies within 21% of measurement; compounds' are untested."}, "notes": ["The slab has no spin, so any moment that Ni would take up at the face is left out.", "The surface stress is rough: in our test on one face of a metal, it went from 0.8 to 1.9 N/m with the mesh and the thickness.", "The slab's two sides differ, so its energy and stress are their means, and any pair of numbers is in the order of the terminations.", "The slab is bare and stoichiometric. A learned potential (PET-OMat) chose its cut and starting positions, from which r²SCAN relaxed it, with its middle held. A reconstruction may have been missed, and no other thickness was tried."], "values": {"mean_surface_energy_J_per_m2": 1.39, "work_function_eV": [3.48, 3.66], "mean_tensile_surface_stress_averaged_over_directions_N_per_m": 1.5, "outer_atoms_move_out_from_slab_middle_A": [{"Sc": 0.07, "Ni": -0.32}, {"Sc": 0.03, "Ni": -0.29, "Zn": -0.04}]}, "structure": {"cell": {"a": 4.491, "c": 6.452}, "sites": [["Sc", "4i", 0, 0.5, 0.2418], ["Ni", "1a", 0, 0, 0], ["Ni", "1b", 0, 0, 0.5], ["Ni", "1c", 0.5, 0.5, 0], ["Zn", "1d", 0.5, 0.5, 0.5]], "relaxed_in": "r²SCAN", "starting_structure": "a calculated one from the Alexandria database", "slab": {"atoms": 24, "thickness_A": 13.5, "surface_cell": {"a": 4.49, "b": 6.45, "gamma": 90.0}}}, "ground_state": {"method": "r²SCAN", "program": "dft", "energy_above_hull_meV_per_atom": 19, "magnetic_order": "none"}, "notes_on_the_results": {"notes": ["The cut breaks 20.7 Sc–Ni (2.73 to 2.80 Å), 13.8 Sc–Sc (3.18 Å), 6.9 Ni–Ni (3.18 Å), 6.9 Ni–Zn (3.18 Å) and 6.9 Sc–Zn (2.80 Å) bonds per nm², for the two new faces together."]}, "run_times": {"this_property": ["The learned potential PET-OMat, first guess at the structure, which DFT may not use (8 atoms): 8 s on 4 vCPUs (Intel Xeon).", "The learned potential PET-OMat, screening and relaxations of candidate slabs, 4 runs (at most 112 atoms): from 29 s (1 face) to 5.0 min (13 faces) on 16 vCPUs, summing to 7.1 min.", "r²SCAN relaxation in a fixed cell, 5 runs (cell with vacuum): from 15 s (16 atoms, 81 k-points, 4 steps) to 2.6 min (48 atoms, 25 k-points, 7 steps) on 16 vCPUs (AMD EPYC), summing to 5.7 min.", "r²SCAN single point, 5 runs: from 29 s (16 atoms, 882 k-points) to 3.0 min (48 atoms, 49 k-points, cell with vacuum) on 16 vCPUs (AMD EPYC), summing to 6.4 min.", "r²SCAN single point, 4 runs: from 17 s (8 atoms, 1,859 k-points) to 45 s (8 atoms, 1,638 k-points) on 4 vCPUs (AMD EPYC), summing to 2.3 min.", "Together these used 5.3 vCPU-hours.", "These runs were for 5 cuts of its faces together."]}}